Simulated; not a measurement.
{"formula": "Zr2TiNi4As4", "space_group": "Pm", "property": "relaxed structure and formation energy", "method": {"name": "r²SCAN", "program": "dft", "known_error": "On compounds other than oxides and halides in our tests, it missed measured formation enthalpies by 0.06 eV per atom and volumes by 1.6% on average. Its competing phases and elements may have used any of our builds. Put on one zero, their energies agreed within 0.13 meV per atom in nine of ten, but about one magnetic run in fifty ended in another state."}, "notes": ["A learned potential took the relaxation's first steps, and DFT finished it. No distortion of lower symmetry was looked for, except any that an order of spins or orbitals brings, so the crystal may be unstable against one.", "The hull is built from a list of measured and predicted phases of these elements, in the same method. Most of those were relaxed by a learned potential and then loosely by DFT, which in a few left the potential's cell as it was.", "In our tests the cohesive energies of 22 transition metals missed by 0.4 eV per atom on average, and a compound carries its elements' errors in proportion.", "The states at the Fermi level are averaged over about 0.1 eV.", "A label such as Zr1 counts that element's sites, in the structure's order.", "Our list of phases has no other structure of this formula, so none was compared."], "values": {"formation_energy_eV_per_atom": -0.824, "energy_above_hull_meV_per_atom": 28, "cohesive_energy_eV_per_atom": 5.02, "band_gap_eV": 0.0, "states_at_fermi_level_per_eV_per_atom": 0.19, "unenhanced_sommerfeld_coefficient_mJ_per_K2_per_mol_of_atoms": 0.45, "density_g_per_cm3": 7.44, "volume_Å3_per_atom": 15.51, "magnetic_order": "none", "dimensions_of_bonding": 3, "is_polar": true, "nearest_neighbours_Å": {"Ni–As": 2.36, "Ti–As": 2.5, "Zr–Ni": 2.72}, "neighbours": {"Zr1": "6 Ni at 2.72 to 3.04 Å, 5 As (2 at 2.73, 1 at 2.78 and 2 at 2.80 Å), 2 Ti at 3.24 and 3.34 Å and 2 Zr at 3.34 Å [1 more As at 3.59 Å]", "Zr2": "6 Ni at 2.72 to 3.01 Å, 5 As (2 at 2.73, 1 at 2.77 and 2 at 2.80 Å) and 2 Zr at 3.34 Å [1 more As at 3.45 Å]", "Ti": "5 As (1 at 2.50, 2 at 2.58 and 2 at 2.65 Å), 6 Ni at 2.82 to 3.05 Å and 2 Zr at 3.24 and 3.34 Å", "Ni1": "4 As (1 at 2.36, 2 at 2.38 and 1 at 2.39 Å), 2 Ni at 2.77 Å, 1 Ti at 2.82 Å and 3 Zr (2 at 2.95 and 1 at 3.04 Å)", "Ni2": "4 As (2 at 2.36, 1 at 2.42 and 1 at 2.52 Å), 2 Ni at 2.63 Å, 3 Zr (1 at 2.72 and 2 at 2.77 Å) and 1 Ti at 3.05 Å [NiAs₄ tetrahedron, angles 105 to 115°]", "Ni3 and Ni4": "4 As at 2.38 to 2.50 Å, 2 Ni at 2.63 to 2.77 Å, 3 Zr at 2.72 to 3.01 Å and 2 Ti at 2.85 to 3.01 Å", "As1": "4 Ni (1 at 2.39, 2 at 2.42 and 1 at 2.52 Å), 1 Ti at 2.50 Å and 2 Zr at 2.80 Å", "As2": "4 Ni (1 at 2.36, 2 at 2.38 and 1 at 2.42 Å) and 3 Zr (2 at 2.73 and 1 at 2.78 Å)", "As3": "4 Ni (2 at 2.38, 1 at 2.40 and 1 at 2.42 Å), 2 Ti at 2.65 Å and 3 Zr (2 at 2.73 and 1 at 2.77 Å)", "As4": "4 Ni (2 at 2.36, 1 at 2.49 and 1 at 2.50 Å), 2 Ti at 2.58 Å and 2 Zr at 2.80 Å"}, "shortest_distances_of_other_pairs_Å": {"Ti–Ti": 3.77}, "lowest_mixture_of_other_formulas": [{"formula": "Zr2Ni3As3", "space_group": "Pnma", "share_of_atoms": 0.727, "formation_energy_eV_per_atom": -0.861, "structure_is_from": "OQMD"}, {"formula": "TiNiAs", "space_group": "Pnma", "share_of_atoms": 0.273, "formation_energy_eV_per_atom": -0.826, "structure_is_from": "the Materials Project"}], "energy_above_that_mixture_meV_per_atom": 28}, "structure": {"cell": {"a": 6.308, "b": 3.769, "c": 7.176, "beta": 90.12}, "sites": [["Zr", "1a", 0, 0, 0], ["Zr", "1b", 0.0592, 0.5, 0.6194], ["Ti", "1a", 0.5086, 0, 0.1287], ["Ni", "1a", 0.3881, 0, 0.7494], ["Ni", "1a", 0.9063, 0, 0.3699], ["Ni", "1b", 0.1644, 0.5, 0.2515], ["Ni", "1b", 0.6782, 0.5, 0.871], ["As", "1a", 0.3012, 0, 0.4252], ["As", "1a", 0.7534, 0, 0.6785], ["As", "1b", 0.3061, 0.5, 0.9388], ["As", "1b", 0.7732, 0.5, 0.2088]], "relaxed_in": "r²SCAN", "before_relaxation": {"source": "a calculated one from the Open Quantum Materials Database", "space_group": "Pm", "cell": {"a": 6.308, "b": 3.78, "c": 7.249, "beta": 90.18}, "sites": [["Zr", "1a", 0, 0, 0], ["Zr", "1b", 0.0638, 0.5, 0.6217], ["Ti", "1a", 0.5093, 0, 0.1287], ["Ni", "1a", 0.3906, 0, 0.7511], ["Ni", "1a", 0.9082, 0, 0.371], ["Ni", "1b", 0.1695, 0.5, 0.2534], ["Ni", "1b", 0.6802, 0.5, 0.8714], ["As", "1a", 0.308, 0, 0.4272], ["As", "1a", 0.7565, 0, 0.6782], ["As", "1b", 0.307, 0.5, 0.9411], ["As", "1b", 0.7735, 0.5, 0.2098]]}}, "notes_on_the_results": {"notes": ["Through its 5 As, Zr1 shares edges with 4 Zr, 2 Ti and 6 Ni, and corners with 4 Ti and 8 Ni. Through its 5 As, Zr2 shares edges with 4 Zr and 6 Ni, and corners with 4 Ti and 8 Ni. Through its 5 As, Ti shares edges with 2 Zr, 2 Ti and 6 Ni, and corners with 8 Zr and 8 Ni. Through its 4 As, each Ni shares edges with 3 Zr, 1 to 2 Ti and 2 Ni, and corners with 3 to 5 Zr, 0 to 3 Ti and 8 Ni (Ni–As–Ni 102 to 128°).", "The formation energy is relative to ω-Zr (lower in r²SCAN than its usual form), ω-Ti (lower in r²SCAN than its usual form), ferromagnetic fcc Ni and black As (not its usual form).", "No lower state came from starting with parallel or opposed spins.", "It has no gap, as the valence and conduction bands overlap, by at least 0.27 eV."]}, "run_times": {"relaxation_and_ground_state": ["The learned potential PET-OMat, first guess at the structure, which DFT may not use (11 atoms): 12 s on 4 vCPUs (Intel Xeon).", "r²SCAN single point, 4 runs (11 atoms): from 22 s (192 k-points, light settings) to 32 s (224 k-points, light settings) on 4 vCPUs (AMD EPYC), summing to 1.8 min.", "r²SCAN single point, 8 runs: from 15 s (11 atoms, 192 k-points, spin-polarised, light settings) to 44 s (22 atoms, 96 k-points, spin-polarised, light settings) on 16 vCPUs (AMD EPYC), summing to 4.1 min.", "r²SCAN relaxation (11 atoms, 216 k-points, 6 steps): 27 s on 16 vCPUs (AMD EPYC).", "r²SCAN single point with band energies, 2 runs (11 atoms, 270 k-points): 38 s (bands at 365 k-points) and 69 s (bands at 1,165 k-points) on 16 vCPUs (AMD EPYC).", "r²SCAN single point with band energies (11 atoms, 270 k-points, bands at 20 k-points): 45 s on 4 vCPUs (AMD EPYC).", "Together these used 1.9 vCPU-hours."]}}